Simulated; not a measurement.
{"formula": "KSc2F7", "space_group": "Cmmm", "property": "Seebeck coefficient against doping and temperature", "of": {"carriers": "holes"}, "method": {"name": "Boltzmann equation at a constant relaxation time, on r²SCAN's bands with spin–orbit coupling", "program": "The DFT code and BoltzTraP2 26.3.1", "known_error": "In our only tests with gaps over 1 eV in r²SCAN, on three oxides and TiCoSb, whose gaps reach 2.2 eV, it fell short of all 14 measured coefficients, typically by a third."}, "notes": ["BoltzTraP2 interpolated the bands from 215 k-points that symmetry leaves distinct, and misses further points near the edges by about 1 meV.", "Each mass is that of one parabolic band with as many holes and the same conductivity or Seebeck coefficient.", "While one sign of carrier conducts, the coefficient depends on how the relaxation time changes with energy, and not on its length. The second set of values has scattering in proportion to the density of states, which in doped crystals missed measurements by more, nearly always falling short, and sometimes had the wrong sign.", "Doping only moves the Fermi level in the static crystal's bands, which is crude at 10²¹ per cm³. Phonon drag and polarons are left out, and whether the crystal can be so doped or so heated isn't calculated.", "The remaining notes are on the crystal's structure and ground state.", "The gap of a halide in r²SCAN is typically 25 to 35% too narrow, by our tests."], "caution": "Some of these results are doubtful; see the notes after them.", "values": {"net_doping_per_cm3": [1e+18, 1e+19, 1e+20, 1e+21], "seebeck_coefficient_microvolt_per_K": {"300 K": [837, 639, 441, 248], "600 K": [900, 702, 503, 305], "900 K": [924, 726, 527, 328]}, "seebeck_coefficient_with_scattering_by_density_of_states_microvolt_per_K": {"300 K": [772, 574, 378, 199], "600 K": [912, 714, 516, 323], "900 K": [973, 774, 576, 380]}, "seebeck_coefficient_by_axis_microvolt_per_K": {"a": {"300 K": [803, 604, 406, 210], "600 K": [857, 659, 461, 262], "900 K": [890, 692, 493, 295]}, "b": {"300 K": [932, 734, 536, 335], "600 K": [948, 749, 551, 350], "900 K": [950, 751, 553, 353]}, "c": {"300 K": [782, 584, 387, 200], "600 K": [892, 694, 497, 302], "900 K": [948, 762, 567, 371]}}, "conductivity_over_relaxation_time_1e18_per_ohm_m_s": {"300 K": [0.0032, 0.032, 0.32, 2.9], "600 K": [0.0023, 0.023, 0.22, 2.2], "900 K": [0.002, 0.02, 0.2, 1.9]}, "conductivity_over_relaxation_time_by_axis_1e18_per_ohm_m_s": {"a": {"300 K": [0.007, 0.07, 0.69, 6.1], "600 K": [0.0035, 0.035, 0.35, 3.3], "900 K": [0.0026, 0.026, 0.26, 2.5]}, "b": {"300 K": [0.0026, 0.026, 0.26, 2.7], "600 K": [0.0032, 0.032, 0.32, 3.2], "900 K": [0.0033, 0.033, 0.33, 3.3]}, "c": {"300 K": [6.5e-05, 0.00065, 0.0063, 0.052], "600 K": [3.6e-05, 0.00036, 0.0036, 0.034], "900 K": [3.2e-05, 0.00033, 0.0033, 0.032]}}, "fermi_level_below_the_valence_band_top_eV": {"300 K": [-0.19, -0.13, -0.07, -0.01], "600 K": [-0.44, -0.32, -0.2, -0.08], "900 K": [-0.7, -0.52, -0.34, -0.16]}, "conductivity_mass_in_electron_masses": {"300 K": [8.8, 8.8, 8.9, 9.6], "600 K": [13, 13, 13, 13], "900 K": [14, 14, 14, 15]}, "seebeck_mass_in_electron_masses": {"300 K": [14, 14, 14, 14], "600 K": [12, 12, 12, 11], "900 K": [9.3, 9.3, 9.3, 9.2]}, "highest_power_factor_over_relaxation_time_1e10_W_per_m_K2_s": {"300 K": 18, "600 K": 20, "900 K": 21}, "doping_at_that_power_factor_per_cm3": {"300 K": 1e+21, "600 K": 1e+21, "900 K": 1e+21}, "seebeck_coefficient_at_that_power_factor_microvolt_per_K": {"300 K": 248, "600 K": 305, "900 K": 328}, "gap_of_these_bands_eV": 6.55}, "structure": {"cell": {"a": 6.525, "b": 10.59, "c": 4.043}, "sites": [["K", "2a", 0, 0, 0], ["Sc", "4j", 0, 0.3068, 0.5], ["F", "2c", 0.5, 0, 0.5], ["F", "4i", 0, 0.2968, 0], ["F", "8q", 0.1893, 0.1444, 0.5]], "relaxed_in": "r²SCAN", "starting_structure": "a calculated one from the Materials Project"}, "ground_state": {"method": "r²SCAN", "program": "dft", "energy_above_hull_meV_per_atom": 0, "magnetic_order": "none"}, "notes_on_the_results": {"notes": ["The holes are so heavy that they may hop rather than move in bands, which the calculation assumes.", "The bands have a gap of 6.55 eV, against a gap of 6.55 eV without spin–orbit coupling.", "Within 0.3 eV of their top, the valence bands have maxima at Γ (one valley), at the zone-boundary point k = (0, 1, 0.5) (one valley, 0.05 eV lower), at Γ (one valley, 0.10 eV lower) and at a point near k = (0.03, 0.25, 0) (2 valleys, 0.25 eV lower). Here k is in the reciprocal axes of the conventional cell. Valleys with a barrier of under 15 meV between them count as one.", "The values without an axis are for grains of all orientations side by side. It can conduct under 5% as well along c as it does at best, so the coefficient there is of little use.", "The highest power factor is sought among the dopings of 10¹⁷ to 10²¹ per cm³ that give the coefficient the carriers' own sign, and leave the Fermi level within 0.5 eV of the gap. At 300, 600 and 900 K it is still rising at one of those limits."]}, "run_times": {"this_property": ["r²SCAN+SOC single point with band energies, 2 runs (10 atoms, 72 k-points): 16 s (bands at 60 k-points) and 24 s (bands at 195 k-points) on 16 vCPUs (Intel Xeon).", "BoltzTraP2, band interpolation and Boltzmann transport (10 atoms, 14 bands, 215 irreducible k-points): 6 s on 4 vCPUs (AMD EPYC).", "BoltzTraP2, band interpolation and search for valleys (10 atoms, 14 bands, 215 irreducible k-points): 2 s on 4 vCPUs (AMD EPYC).", "Together these used 11 vCPU-minutes."]}}